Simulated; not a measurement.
{"formula": "Bi4GeSe7", "space_group": "P-3m1", "property": "dielectric response", "method": {"name": "r²SCAN perturbation theory for the field, and r²SCAN+rVV10 finite displacements for the vibrations, at 0 K", "program": "dft", "known_error": "In our tests against measurements, in r²SCAN, electronic permittivities were typically 5% off (81 crystals)."}, "notes": ["The remaining notes are on the crystal's structure and ground state.", "The ground state's two gaps alone don't show whether spin–orbit coupling has inverted the bands.", "Without spin–orbit coupling, the gap in r²SCAN+rVV10 of a compound of Pb, Bi or Po can be far wider than the real one, as it is in PbTe and Bi₂Te₃.", "With spin–orbit coupling a gap in r²SCAN+rVV10 is usually too narrow, unless the bands are inverted, so it needn't be nearer the real one than the gap without."], "caution": "Some of these results are doubtful; see the notes after them.", "values": {"static_permittivity": null, "electronic_permittivity": null, "ionic_permittivity": null, "refractive_index": null, "principal_refractive_indices": null, "birefringence": null, "reflectance_below_the_gap": null, "electronic_polarisability_Å3_per_formula_unit": null, "static_permittivity_tensor": null, "electronic_permittivity_tensor": null, "born_charges_e": null, "infrared_active_frequencies_cm-1": null, "permittivity_that_each_adds": null, "other_optical_frequencies_cm-1": null, "highest_polar_longitudinal_frequency_cm-1": null}, "structure": {"cell": {"a": 4.114, "c": 22.829}, "sites": [["Bi", "2d", "1/3", "2/3", 0.1541], ["Bi", "2d", "1/3", "2/3", 0.4148], ["Ge", "1a", 0, 0, 0], ["Se", "1b", 0, 0, 0.5], ["Se", "2c", 0, 0, 0.2228], ["Se", "2d", "1/3", "2/3", 0.654], ["Se", "2d", "1/3", "2/3", 0.9321]], "relaxed_in": "r²SCAN+rVV10", "starting_structure": "a calculated one from the Alexandria database"}, "ground_state": {"method": "r²SCAN+rVV10", "program": "dft", "energy_above_hull_meV_per_atom": 16, "magnetic_order": "none"}, "notes_on_the_results": {"notes": ["The numbers that follow are only as calculated, and are too unsure to count as results. The response to a field didn't converge with the k-points. The DFT code puts the error of ε∞ at 2.4.", "Electronic permittivity ε∞, with the ions held: 20.02 in the plane of a and b and 12.60 along c, with a mean of 17.55. Well below the gap and above the vibrations, the mean gives a refractive index of 4.189, and the birefringence is 0.925, with the lower index for a field along c. The least direct gap is only 0.65 eV in r²SCAN, whose gaps are usually too narrow, and spin–orbit coupling is left out, so the electronic permittivity and the figures that follow from it may be far off.", "Born charges in e, as means over directions, with their range over an element's sites: Bi +5.21 to +5.46, Ge +5.09, Se −4.69 to −3.03.", "The static permittivity is too unsure to count as a result. A polar vibration, at 19i cm⁻¹, is too near zero to tell whether the crystal would distort, since for such a vibration a real frequency under 20 cm⁻¹ can't be told from an imaginary one. From the electrons and the real vibrations alone, the static permittivity would be 227 in the plane of a and b and 17.1 along c, with a mean of 157.", "Optical vibrations at Γ, without the longitudinal shift, run from 19i to 186 cm⁻¹, and number 33. The lowest optical vibration's kinetic energy is 56% Ge, 23% Bi and 21% Se, and the highest one's 68% Se and 32% Bi. With the field that a long polar wave brings, the polar vibrations reach 184 cm⁻¹ at most, so the highest frequency is still the 186 of one that isn't polar.", "By site, the lowest vibration's kinetic energy is 56% Ge, 17% Bi1 and 12% Se4.", "Spin–orbit coupling more than halves the gap in r²SCAN+rVV10, so these values, which leave it out, may be far off."]}, "run_times": {"this_property": ["r²SCAN+rVV10 finite-difference Γ-point phonons with their ground state, 2 runs (12 atoms): 9.7 min (144 k-points) and 12 min (450 k-points) on 16 vCPUs (AMD EPYC).", "r²SCAN DFPT permittivity and Born charges with their ground state (12 atoms, 144 k-points, 432-point k-mesh for the field's response in a reduced basis): 5.2 min on 16 vCPUs (AMD EPYC).", "r²SCAN DFPT permittivity and Born charges with their ground state (12 atoms, 450 k-points, 768-point k-mesh for the field's response in a reduced basis): 17 min on 32 vCPUs (Intel Xeon).", "Together these used 16 vCPU-hours."]}}